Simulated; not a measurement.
{"formula": "Y2Ag5F12", "space_group": "C2/m", "property": "electronic permittivity and Born charges", "method": {"name": "HSE06 perturbation theory, with the ions held, on the structure from r²SCAN, in its magnetic order and averaged over that order's domains", "program": "dft", "known_error": "In our tests of HSE06 on 15 magnetic insulators, beside four in which it gave no value or didn't finish, the electronic permittivity was typically 6% from the measured one, and no crystal's mean error was much over 10%, except in two compounds of Eu, whose values were 20 and 51% too high, but no tested crystal had a moment on a 4d or 5d metal."}, "notes": ["The indices and the reflectance, at normal incidence, hold well below the gap and above the vibrations, and the polarisability is by Clausius and Mossotti's relation. A single permittivity is a mean over directions, and the single index and the reflectance follow from the mean electronic permittivity. The principal indices are listed lowest first, and the birefringence is their spread.", "Tensors have x along a and y in the plane of a and b, and a Born tensor is that of the atom at its site's listed position, with a row for each direction of the field. An element's sites are numbered in the structure's order.", "The remaining notes are on the crystal's structure and ground state.", "r²SCAN can choose the wrong magnetic order, or give one to a crystal that really has none."], "caution": "Some of these results are doubtful; see the notes after them.", "structure": {"cell": {"a": 10.252, "b": 6.998, "c": 8.342, "beta": 89.07}, "sites": [["Ag", "2a", 0, 0, 0], ["Ag", "4i", 0.2629, 0, 0.8428], ["Ag", "4i", 0.2975, 0, 0.1685], ["Y", "4h", 0, 0.2449, 0.5], ["F", "4i", 0.105, 0, 0.3979], ["F", "4i", 0.4021, 0, 0.6023], ["F", "8j", 0.126, 0.2191, 0.0837], ["F", "8j", 0.1352, 0.2292, 0.6928]], "relaxed_in": "r²SCAN", "starting_structure": "a calculated one from the Alexandria database"}, "values": {"electronic_permittivity": 3.01, "refractive_index": 1.73, "principal_refractive_indices": [1.556, 1.77, 1.863], "birefringence": 0.307, "reflectance_below_the_gap": 0.072, "electronic_polarisability_Å3_per_formula_unit": 28.6, "electronic_permittivity_tensor": [[3.0, 0, 0.28], [0, 3.47, 0], [0.28, 0, 2.56]], "born_charges_e": [{"site": "Ag1", "mean": 2.19, "tensor": [[2.68, 0, 0.63], [0, 2.67, 0], [0.46, 0, 1.22]]}, {"site": "Ag2", "mean": 1.32, "tensor": [[1.22, 0, 0.05], [0, 1.44, 0], [0.04, 0, 1.31]]}, {"site": "Ag3", "mean": 1.31, "tensor": [[1.32, 0, 0.08], [0, 1.55, 0], [0.14, 0, 1.08]]}, {"site": "Y", "mean": 3.8, "tensor": [[3.35, 0, 0.74], [0, 4.0, 0], [0.54, 0, 4.04]]}, {"site": "F1", "mean": -1.24, "tensor": [[-1.02, 0, 0.23], [0, -1.59, 0], [0.34, 0, -1.11]]}, {"site": "F2", "mean": -1.28, "tensor": [[-0.95, 0, 0.21], [0, -1.65, 0], [0.41, 0, -1.26]]}, {"site": "F3", "mean": -1.17, "tensor": [[-1.34, -0.3, -0.1], [-0.58, -1.44, -0.26], [-0.13, -0.09, -0.73]]}, {"site": "F4", "mean": -1.33, "tensor": [[-1.29, 0.07, -0.71], [-0.05, -1.11, -0.03], [-0.72, 0.04, -1.6]]}]}, "ground_state": {"method": "r²SCAN", "program": "dft", "energy_above_hull_meV_per_atom": 125, "magnetic_order": "antiferromagnetic"}, "notes_on_the_results": {"notes": ["Where the gap without exact exchange is narrow or closed, as it is here, HSE06's electronic permittivity can be far off.", "The structure's stability wasn't tested in HSE06. In r²SCAN a vibration at Γ is imaginary, at 51i cm⁻¹.", "The remaining notes are on the crystal's structure and ground state.", "Without a U, the gap in r²SCAN of a compound with moments on an open d shell can be several times too narrow."]}, "run_times": {"this_property": ["HSE06 single point (38 atoms, 16 k-points, spin-polarised): 3.1 min on 16 vCPUs (Intel Xeon).", "HSE06 DFPT permittivity and Born charges with their ground state (38 atoms, 16 k-points, further k-points of its own for the field's response, spin-polarised): 69 min on 32 vCPUs (Intel Xeon).", "Together these used 38 vCPU-hours."]}}